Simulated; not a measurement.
{"formula": "NiSi", "space_group": "P2_13", "property": "electric field gradients and quadrupole couplings", "method": {"name": "r²SCAN", "program": "our DFT code", "known_error": "In our tests on 74 crystals, 83 quadrupole couplings of various elements lay typically 10% from the measured ones, and within 25% four times in five, though small ones can be far off."}, "notes": ["The gradients are for atoms at rest. Vzz is the tensor's principal value of largest size. A coupling is the size of eQVzz/h, for the isotope's tabulated quadrupole moment Q (Stone, IAEA, INDC(NDS)-0833, 2021).", "The gradient at Ni is less sure than the known error says. In our repeats of gradients over 0.3 × 10²¹ V/m² that passed our other checks, our DFT code's and VASP's sizes differed by over a quarter at 17 of 48 sites of Ni and 12 of 44 of Ir, against 4% of all others.", "The remaining notes are on the crystal's structure and ground state.", "The measured crystal that matches it was made under high pressure, and may be only metastable at normal pressure.", "A real form can lie above another if it is made at high pressure or temperature. DFT can also misrank two forms, as r²SCAN puts rutile above anatase, and hcp Co above bcc."], "caution": "Some of these results are doubtful; see the notes after them.", "values": {"sites": {"Ni": {"Vzz_1e21_V_per_m2": 0.72, "asymmetry": 0.0, "Vzz_axis": "along ⟨111⟩ (towards a neighbouring Si)", "isotope": "61Ni", "quadrupole_coupling_size_MHz": 2.81, "highest_NQR_line_MHz": 1.4}, "Si": {"Vzz_1e21_V_per_m2": -1.33, "asymmetry": 0.0}}}, "structure": {"cell": {"a": 4.464}, "sites": [["Ni", "4a", 0.1013, 0.1013, 0.1013], ["Si", "4a", 0.4032, 0.4032, 0.4032]], "relaxed_in": "r²SCAN", "starting_structure": "a measured one from the Crystallography Open Database"}, "ground_state": {"method": "r²SCAN", "program": "our DFT code", "energy_above_hull_meV_per_atom": 108, "magnetic_order": "none"}, "notes_on_the_results": {"notes": ["By Löwdin's projections, Ni's d orbitals hold 8.92 electrons, and dxy + dx²−y² − (dxz + dyz)/2 − dz² is +0.08, with z along the axis of Vzz. These counts move charge from anions to cations, so they compare only between sites with like neighbours, and to about 0.03 electron. A positive imbalance makes Vzz more positive, but uneven p orbitals, which aren't counted, often outweigh it.", "At Si, a coarser mesh of k-points may change the gradient by up to a quarter, or by 0.04 × 10²¹ V/m² where it is small.", "The remaining notes are on the crystal's structure and ground state.", "The crystal lies 108 meV per atom above another structure of this formula, a measured one (COD 2300558) in space group Pnma."]}, "run_times": {"this_property": ["Our DFT code, r²SCAN single point with electric field gradients (8 atoms, 4,394 k-points): 18 s on 16 vCPUs (Intel Xeon).", "Our DFT code, r²SCAN single point with electric field gradients (8 atoms, 2,000 k-points): 35 s on 4 vCPUs (Intel Xeon).", "Our DFT code, r²SCAN single point (8 atoms, 1,024 k-points): 26 s on 4 vCPUs (Intel Xeon).", "Together these used 8.9 vCPU-minutes."]}}